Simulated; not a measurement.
{"formula": "AgIn(BF4)2", "space_group": "P-3", "property": "large polarons", "method": {"name": "r²SCAN, by Fröhlich's model and Feynman's solution of it, from the band masses, the Born charges and the vibrations at Γ", "program": "dft", "known_error": "In our tests on six simple semiconductors and halides, the electrons' coupling lay within 20% of the value that follows from measurements in five (listed by Devreese, arXiv:cond-mat/0004497) and was half of it in CuCl (whose measured phonon we took from memory), and holes, edges of d or f bands and compounds of Pb, Bi or Po weren't tested."}, "notes": ["Spin–orbit coupling is left out. Where an edge is made of the levels of In, other than s levels, it can change that carrier's mass severalfold, and the other values change with the mass.", "Masses are in electron masses, at the polar phonons' energy from each band edge, and α is the Fröhlich coupling. The model leaves out short-range forces, which can trap a carrier whatever its α.", "The remaining notes are on the crystal's structure and ground state.", "r²SCAN puts Cu's and Ag's filled d levels too high, so such a compound's gap is typically 1 to 2 eV too narrow, and can close."], "caution": "Some of these results are doubtful; see the notes after them.", "structure": {"cell": {"a": 5.005, "c": 8.287}, "sites": [["Ag", "1a", 0, 0, 0], ["In", "1b", 0, 0, 0.5], ["B", "2d", "1/3", "2/3", 0.2515], ["F", "2d", "1/3", "2/3", 0.422], ["F", "6g", 0.0707, 0.3995, 0.1975]], "relaxed_in": "r²SCAN", "starting_structure": "a calculated one from the Alexandria database"}, "values": {"electron_frohlich_coupling": null, "electron_polaron_binding_meV": null, "electron_polaron_mass_m_e": null, "hole_frohlich_coupling": null, "hole_polaron_binding_meV": null, "hole_polaron_mass_m_e": null, "mean_longitudinal_polar_phonon_meV": null}, "ground_state": {"method": "r²SCAN", "program": "dft", "energy_above_hull_meV_per_atom": 48, "magnetic_order": "none"}, "notes_on_the_results": {"notes": ["A vibration at Γ is too near zero to tell whether the crystal would distort. It lies at 25i cm⁻¹, and its kinetic energy is 81% F and 16% Ag.", "ε∞ is 2.24. What follows is for the undistorted crystal, and leaves out any vibration that stays imaginary with the long wave's own field. By the others, 1/ε∞ − 1/ε₀, as a mean over directions, is 0.395. The longitudinal polar modes that screen most lie between 7 and 138 meV. One mean stands for them only roughly. Of all this, only ε∞ counts as a value.", "Electrons, at A: the conductivity mass is 0.76, and α uses ⟨√m⟩² = 0.77. Summed over the polar modes, α is 10.22, and with a mean phonon of 20 meV the length √(ħ/2mω) is 15.8 Å. The polaron is bound by 278 meV, and its mass is 110. The polaron's binding and mass are unsure, since so strongly coupled a carrier may well trap itself and hop, which a large polaron's model doesn't describe. None of these numbers for the electrons counts as a value, since the crystal may distort.", "Holes, at M: the conductivity mass is 13, and α uses ⟨√m⟩² = 17. Summed over the polar modes, α is 47.67, and with a mean phonon of 20 meV the length √(ħ/2mω) is 3.4 Å. The polaron is bound by 4840 meV, and its mass is 4800000. With the band's anisotropy, the coupling is taken to add to the polaron's mass as α = 65.97 would in a round band. By direction and band, the masses run from about 6.1 to 96 or more, so one mass stands for them only roughly. The polaron's binding and mass are unsure, since so strongly coupled a carrier may well trap itself and hop, which a large polaron's model doesn't describe. None of these numbers for the holes counts as a value, since the crystal may distort."]}, "run_times": {"this_property": ["r²SCAN DFPT Γ-point phonons, permittivity and Born charges with their ground state (12 atoms, 75 k-points, further k-points of its own for the field's response): 27 s on 16 vCPUs (Intel Xeon).", "r²SCAN single point with band energies (12 atoms, 75 k-points, bands at 77 k-points): 19 s on 4 vCPUs (AMD EPYC).", "r²SCAN single point with band energies (12 atoms, 75 k-points, bands at 189 k-points): 15 s on 16 vCPUs (Intel Xeon).", "Together these used 12 vCPU-minutes."]}}